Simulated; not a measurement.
{"formula": "FrCaI3", "space_group": "P6_3/mmc", "property": "band gap", "method": {"name": "HSE06, without phonons or spin–orbit coupling, but for the values that name the coupling", "program": "dft"}, "notes": ["The change that spin–orbit coupling makes to the gap is from HSE06 made self-consistent with it.", "The remaining notes are on the crystal's structure and ground state.", "Nearly all the compounds of Fr from which the hull is built are copies of like elements' compounds, so a missing competing phase is likelier than usual."], "caution": "The crystal's structure or ground state is in some doubt; see the notes after the results.", "values": {"band_gap_eV": 4.35, "gap_type": "direct", "valence_top_at": "Γ", "conduction_bottom_at": "Γ", "least_direct_gap_eV": 4.35, "band_gap_with_spin_orbit_eV": 4.05, "least_direct_gap_with_spin_orbit_eV": 4.05}, "structure": {"cell": {"a": 8.396, "c": 7.419}, "sites": [["Fr", "2c", "1/3", "2/3", 0.25], ["Ca", "2a", 0, 0, 0], ["I", "6h", 0.8292, 0.6584, 0.25]], "relaxed_in": "r²SCAN+rVV10", "starting_structure": "a guess, made by putting other elements into another crystal's structure, with its cell estimated from like compounds, by learned potentials and a fit to DFT's volumes"}, "ground_state": {"method": "r²SCAN+rVV10", "program": "dft", "energy_above_hull_meV_per_atom": 9, "band_gap_eV": 3.7, "band_gap_with_spin_orbit_eV": 3.44, "magnetic_order": "none"}, "notes_on_the_results": {"notes": ["The remaining notes are on the crystal's structure and ground state.", "The crystal lies 9 meV per atom above another structure of this formula, one built by analogy with a form of CsCaI₃, in space group Pnma."], "on_the_method": {"known_error": "In our tests on ten ionic halides to which it gave 4 to 6 eV, HSE06 was 1.1 to 2.6 eV narrower than the measured band gap."}}, "run_times": {"this_property": ["HSE06 single point with band energies (10 atoms, 3×3×3 k-mesh, bands at 4 k-points): 27 s on 32 vCPUs (Intel Xeon).", "HSE06 single point (10 atoms, 12 k-points): 12 s on 16 vCPUs (Intel Xeon).", "HSE06+SOC single point (10 atoms, 12 k-points): 2.7 min on 32 vCPUs (Intel Xeon).", "Together these used 1.8 vCPU-hours."]}}